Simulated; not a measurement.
{"property": "adsorption energy", "adsorbate": "H2S", "adsorbate_name": "hydrogen sulfide", "adsorbate_formula": "H2S", "surface": "Ru(0001), with a quarter layer of O in hcp hollows (2×2)", "series": ["Adsorption of the hydrides of Si, P, S and Cl on Ru(0001), with a quarter layer of O in hcp hollows (2×2), changing the element", "Adsorption of the hydrides of group 16 on Ru(0001), with a quarter layer of O in hcp hollows (2×2), changing the element", "Adsorption of H2S and the thiols, RSH, on Ru(0001), with a quarter layer of O in hcp hollows (2×2), changing the group R", "Adsorption of H2S on metals with adsorbed O, changing the metal, with its usual cover of O", "Adsorption of H2S on the metals, nitrides and oxides that meet in selective deposition, changing the surface", "Adsorption of H2S on Ru(0001), changing how the surface is ended"], "definition": "The energy of the slab with one adsorbate, less those of the relaxed clean slab and the free adsorbate, so that a negative one means binding. It has no zero-point, thermal or spin–orbit term.", "method": "Plane-wave PAW DFT, with a dipole correction and Gaussian smearing of 0.2 eV, extrapolated to none. r²SCAN+rVV10 relaxed the slabs at a cutoff of 570 eV with a shifted 2×2 mesh, and their energies are single points with a shifted 3×3 mesh. rev-vdW-DF2, vdW-DF2 and RPBE each relaxed the lowest structure and its references again, with no search of its own (so a looser form may be lower in it) and with the slab scaled to its own lattice, at 510 eV (570 for vdW-DF2). The free adsorbate is in a box, at Γ with 0.01 eV of smearing. The DFT code's cutoffs are the middle of a smooth edge, and its single points have its search for lower electronic states. The slab's runs have no spin.", "slab": "The slab was cut from the bulk crystal, with 4 atomic layers. The lowest 2 are held at the bulk's places. Its cell has 64 Ru and 4 O, and one adsorbate on one side, which is 0.99 per nm².", "search": "The learned potential PET-MAD with D3 and another learned potential proposed poses from 208 starts and 24 further moves. DFT took a few steps in 10 trials, and went on to relax 4. The search was for the whole molecule, and didn't look for its reactions, whose products may lie much lower. Starts were put in contact, so a barrier may lie between the gas and a structure here.", "known_errors": "This sort of face wasn't checked against measurements. On others r²SCAN+rVV10 mostly bound small adsorbates too strongly, with mean errors of 23% for atoms, radicals and CO on bare metals, 31% for other molecules there and 41% on bare conducting compounds. Against the RPA on its own structures, on Cu, Ru, Mo and TiN, r²SCAN+rVV10 bound molecules more strongly by 0.42 eV on average (44%, in 38 cases), and atoms and radicals by 0.45 eV (12%, in 17). rev-vdW-DF2 did so by 21% and 13%. In 70 random cases, two searches that were at least as thorough as this one differed by over 0.05 eV in five (by up to 1.2 eV, or about 50%), and in a sixth only one of them found a minimum with the molecule whole. So a lower structure is missed in a few per cent or more. In 25 cases, 1.3 to 2 times the area moved the energy by 0.02 eV on average (1%), and 0.19 at most. On ten metallic faces two more held layers moved CO's and O's energies by 0.06 eV on average (2%), and by 0.13 at most.", "adsorption_energy_eV": {"r²SCAN+rVV10": -1.41, "rev-vdW-DF2": -1.29, "vdW-DF2": -0.88, "RPBE": -0.63}, "agreement": "The 4 functionals agree on the sign. They span 0.78 eV, or 55% of r²SCAN+rVV10's value.", "log10_of_the_desorption_rate_per_s": {"about": "Only an estimate, which takes the binding energy for the barrier. Its prefactor of 1e15 per second is assumed, and could be off by two or three powers of ten. Each 0.1 eV of error in the energy is about another, and r²SCAN+rVV10 mostly binds too strongly, so the true rate is probably higher, and may lie outside the range. A reaction may come first.", "150 °C": {"r²SCAN+rVV10": -2, "range_over_the_functionals": [-2, 7]}, "300 °C": {"r²SCAN+rVV10": 3, "range_over_the_functionals": [3, 9]}}, "in_r²SCAN+rVV10": {"geometry": {"about": "A bond here is a distance within 0.4 Å of the sum of two covalent radii, or 0.3 Å with H.", "binding": "Its S is bonded to 1 Ru of the surface.", "bonds_to_the_surface": {"adsorbate S (which had bonds to 2 H) to surface Ru": {"ang": [2.39], "bond_index_ICOBI": [0.42]}}, "height_of_its_lowest_S_over_the_outermost_O_ang": 1.21, "its_most_changed_bonds_free_and_adsorbed_ang": {"S–H": [[1.341, 1.355], [1.341, 1.355]]}, "angles_free_and_adsorbed_deg": {"at its bonded S": [[91.9], [92.6]]}, "largest_move_in_the_slab_but_for_H_ang": {"Ru": 0.05}, "shortest_distance_to_its_periodic_images_ang": 8.83}, "parts_of_the_energy_eV": {"straining_the_slab": 0.04, "straining_the_adsorbate": 0.01, "joining_the_two_in_those_shapes": -1.46}, "rVV10's_term_within_the_whole_eV": -0.26, "bader_charges_e": {"net_on_the_adsorbate's_atoms": 0.14, "at_its_closest_bonds_before_and_after": {"adsorbate S (which had bonds to 2 H)": [0.06, 0.06], "surface Ru": [-0.01, 0.05]}}, "dipole_of_the_free_adsorbate_debye": 1.01, "work_function_clean_and_covered_eV": [5.29, 4.72], "d_band_centre_of_the_clean_site_from_the_fermi_level_eV": {"Ru": -1.64}, "vibrations": {"about": "Harmonic and unscaled. The slab is fixed but for atoms bonded to the adsorbate (unless 6.5 or more times as heavy as their partner), so some modes are partly the slab's. The zero-point change is with all of it fixed. The adsorbed list has only modes with over 12% of their kinetic energy on the adsorbate. Modes against the surface are rough, and those under 100 cm⁻¹ aren't listed.", "free_per_cm": [2717, 2702, 1202], "adsorbed_per_cm": [2568, 2564, 1171, 627, 569, 267, 219, 160], "change_of_zero_point_energy_on_adsorption_eV": 0.09}, "other_relaxed_structures": [{"binding": "Its S is bonded to 2 Ru of the surface.", "closest_bonds": ["adsorbate S (which had bonds to 2 H) to surface Ru (which had 1 O among its neighbours), 2.32 Å", "adsorbate S (which had bonds to 2 H) to surface Ru (which had 1 O among its neighbours), 2.32 Å"], "energy_from_the_same_zero_eV": -0.62}], "structure": {"about": "In Å, from the slab's nearest atom, with z along the outward normal.", "cell_ang": [[10.788, 0.0, 0.0], [-5.394, 9.343, 0.0], [0.0, 0.0, 24.0]], "adsorbate": ["S -0.07 -0.04 2.39", "H 1.17 -0.46 2.75", "H 0.18 1.24 2.75"], "nearest_atoms_of_the_slab": ["Ru 0.00 0.00 0.00", "O 0.00 3.10 1.19", "O 2.69 -1.56 1.19", "Ru 2.70 0.08 0.03", "Ru 1.43 2.29 0.04", "O -2.70 -1.57 1.17", "Ru -1.43 2.30 0.04", "Ru 1.27 -2.39 0.04", "Ru -1.28 -2.40 0.04", "Ru -2.72 0.08 0.04"]}}, "as_the_other_functionals_relaxed_it": {"rev-vdW-DF2": {"lattice_longer_by_percent": 0.5, "bond_from_its_S_to_Ru_ang": 2.4}, "vdW-DF2": {"lattice_longer_by_percent": 3.6, "bond_from_its_S_to_Ru_ang": 2.55}, "RPBE": {"lattice_longer_by_percent": 1.4, "bond_from_its_S_to_Ru_ang": 2.45}}, "orbital_levels_from_the_vacuum_eV": {"about": "An empty level within 1.2 eV of the vacuum is left out.", "r²SCAN+rVV10": {"free_adsorbate": {"highest_filled": -6.54}}}, "runs_below": "They are those on the slab with its adsorbate, and any that ran out of memory. The references' had like inputs, and are left out with their warnings. The first steps were stopped after six on purpose, which the DFT code can call a failure.", "run_times": ["relaxations with a learned potential, and not DFT (71 atoms): 8 s on one shared H100.", "search for poses with the learned potential PET-MAD-S 1.6.0 and D3 (71 atoms): 396 s on 16 vCPUs (AMD EPYC).", "r²SCAN+rVV10 first steps from several poses in the DFT code, 3 runs (71 atoms): 420 to 1,002 s each on 8 vCPUs (AMD EPYC).", "r²SCAN+rVV10 relaxation, 2 runs (71 atoms): 94 to 157 s each on 8 vCPUs (AMD EPYC).", "r²SCAN+rVV10 forces at displaced structures, for vibrations, in the DFT code (71 atoms): 1,396 s on 8 vCPUs (AMD EPYC).", "r²SCAN+rVV10 single point, 2 runs (71 atoms): 252 to 934 s each on 8 vCPUs (AMD EPYC).", "rev-vdW-DF2 relaxation (71 atoms): 77 s on 8 vCPUs (AMD EPYC).", "rev-vdW-DF2 single point (71 atoms): 77 s on 8 vCPUs (AMD EPYC).", "vdW-DF2 relaxation (71 atoms): 85 s on 8 vCPUs (AMD EPYC).", "vdW-DF2 single point (71 atoms): 75 s on 8 vCPUs (AMD EPYC).", "RPBE relaxation (71 atoms): 80 s on 8 vCPUs (AMD EPYC).", "RPBE single point (71 atoms): 70 s on 8 vCPUs (AMD EPYC)."]}